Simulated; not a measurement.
{"formula": "Ag4Cl5", "space_group": "P-1", "property": "orbital make-up of the electronic states", "method": {"name": "r²SCAN+rVV10, with Löwdin's projections of the states", "program": "our DFT code", "known_error": "In our tests on 61 crystals, our DFT code and VASP agreed within 0.05 eV on a centre and 1 point on a share nine times in ten, but another choice of orbitals often changes a share by 10 to 60% of itself, and typically moves a centre by 0.1 eV, or by 0.3 for an early metal's d and 0.7 for a metal's p."}, "notes": ["Our DFT code projects the states on free atoms' orbitals, made orthogonal by Löwdin's method, and our own script averages over energy, so counts and shares are approximate.", "A shell's centre is the mean energy of the middle 80% of its filled states, over all its element's atoms, and its marks are the means around their 10% and 90% points. Its count includes its share of the bonds, so a formally empty shell has one too.", "Energies are from the Fermi level, and states are counted down to −12 eV, or −17 for Cl 3p. A shell may have gaps between its marks, so its centre is a mean and needn't be a level. Weight in a distant band can pull a mark far out, and the centre too.", "Densities of states are of both spins, and are converged to about 5%, except beside narrow peaks and in dips. Those at the Fermi level are averaged over about 0.1 eV, so beside a steep edge they take in its tail.", "The rest of the states lies in shells that aren't named, such as most elements' outer s, or in no orbital, as between the atoms. Most metals' empty p shells aren't projected on, so their neighbours' counts and shares take in part of that weight."], "caution": "The crystal's structure or ground state is in some doubt; see the notes after the results.", "values": {"filled_shells": {"Ag 4d": {"electrons_per_atom": 9.8, "centre_eV": -2.63, "lower_mark_eV": -4.4, "upper_mark_eV": -1.1}, "Cl 3p": {"electrons_per_atom": 5.5, "centre_eV": -3.15, "lower_mark_eV": -5.0, "upper_mark_eV": -0.8}}, "states_at_the_fermi_level_per_eV_per_atom": 0.57, "mean_states_per_eV_per_atom_in_ranges_from_the_fermi_level": {"−1.5 to 0 eV": 0.88, "−0.3 to 0 eV": 0.58, "0 to 0.3 eV": 0.37, "0 to 1.5 eV": 0.074}, "shares_at_the_fermi_level_percent": {"Cl 3p": 54, "Ag 4d": 44, "the rest": 2}, "states_at_the_fermi_level_per_eV_per_atom_of_its_element": {"Ag 4d": 0.56, "Cl 3p": 0.55}}, "structure": {"cell": {"a": 3.87, "b": 6.123, "c": 8.535, "alpha": 101.35, "beta": 88.17, "gamma": 101.33}, "sites": [["Ag", "2i", 0.1762, 0.2451, 0.5998], ["Ag", "2i", 0.3699, 0.7111, 0.8934], ["Cl", "1a", 0, 0, 0], ["Cl", "2i", 0.3127, 0.7856, 0.6083], ["Cl", "2i", 0.3008, 0.6209, 0.1881]], "relaxed_in": "r²SCAN+rVV10", "starting_structure": "a calculated one from the Alexandria database"}, "ground_state": {"method": "r²SCAN+rVV10", "program": "our DFT code", "energy_above_hull_meV_per_atom": 26, "magnetic_order": "none"}, "notes_on_the_results": {"notes": ["Within 1.5 eV of the Fermi level the density of states, per eV and atom and averaged over about 0.1 eV, is highest (1.23) at −1.25 eV. Within 1.5 eV of the Fermi level it is lowest (0.000) at +1.25 eV.", "The remaining notes are on the crystal's structure and ground state.", "The crystal's relaxation moved far from the starting structure.", "By the formula's charges, there are holes on its Ag or its anions, which r²SCAN+rVV10 may spread too far. So the real crystal may have moments or a gap, as most other salts with such holes do in our calculations."]}, "run_times": {"this_property": ["Our DFT code, r²SCAN+rVV10 single point with density of states (9 atoms, 270 k-points, 1,496-point k-mesh for the density of states): 27 s on 16 vCPUs (AMD EPYC)."]}}